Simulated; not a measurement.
{"material": "amorphous SiO₂/largely crystalline HfO₂ with an oxide layer of 75% Pr and 25% Sr", "family": "dipole layers between amorphous silica and largely crystalline hafnia", "design": {"dopant": "Sr", "codopant": "Pr", "share": 75}, "added_cations_1e14_per_cm2": {"Pr": 5.44, "Sr": 1.81}, "method": "Learned potentials made this structure. NEP89 quenched the two films, and PET-MAD relaxed them, and then, with every mass set to 25 u, melted the middle of the stack at 5000 K, held it at 3200 K for 4.5 ps, cooled it to 1400 K in 9 ps and then to 100 K, and relaxed it. r²SCAN in our DFT code at 500 eV (PAW, Γ point, dipole correction) then relaxed it for up to 12 steps, towards 0.12 eV/Å. Atoms tagged 0 stayed where the potentials put them, and those tagged 2 moved as one body. The undoped stacks' and crystalline oxides' values were calculated beforehand in our DFT code, with the same PAW files. A threshold shift is the vacuum step of a blank, which is the same stack with a layer of HfO₂, less this stack's. The learned potential is poor for open 4f shells, so it melted La in place of Pr, and only the DFT relaxation tells the two apart. There Pr is trivalent, with its 4f electrons held in the core, so their levels are left out of the gap.", "check_against_measurements": "This method missed its check: for six elements, differences between mean shifts were 0.32 V off, where 0.25 was allowed and predicting no change gives 0.44. That supports a large change's direction, and not its size. The other quantities are unchecked. No measured shift was compared for Pr. Measured with Sr alone, in other stacks: the most negative of five caps of unknown dose (Kirsch et al., Applied Physics Letters, 2008), whose shifts were 0.25 to 0.6 V in size (Sivasubramani et al., VLSI Symposium 2007).", "limits": "There is no silicon channel, gate metal or fixed charge, and the layer was put at the interface by hand. The potentials have no explicit long-range electrostatics. PET-MAD's energies favour large dipoles more than r²SCAN's do, so it probably exaggerates differences between layers. The slab's free faces can set its gap. The melt's height is fixed by an assumed volume for each oxide, which the added thickness mostly repeats.", "note": "This is one small glass. Its step scatters from glass to glass by 0.6 to 1.2 V, depending on the layer, so only the mean of many is a prediction. A state's shares are as our DFT code divides it among the atoms, and another division would give other shares.", "caution": "Some of these results are doubtful; see the notes after them.", "zero_of_the_shifts": "The blank only adds HfO₂ to HfO₂, which should shift nothing, yet its vacuum step lies 0.26 ± 0.05 V from that of the stack with no layer, for an unknown cause. So the zero of these shifts is unsure by about that much, and those from the blank were mostly more negative than the measured ones.", "threshold_shift_of_all_cells_V": {"mean": -0.801, "standard_error": 0.067, "cells": 128, "mean_from_the_stack_with_no_layer": -0.536}, "r2SCAN": {"vacuum_step_hafnia_less_silica_eV": -1.473, "slab_gap_eV": 3.753, "highest_filled_state_shares": {"Si": 0.03, "O": 0.95, "Hf": 0.0, "Pr": 0.01, "Sr": 0.01}, "lowest_empty_state_shares": {"Si": 0.0, "O": 0.45, "Hf": 0.54, "Pr": 0.01, "Sr": 0.0}, "threshold_shift_V": -0.368, "largest_force_left_eV_per_angstrom": 0.101, "dopants": {"Pr": {"effective_coordination_number": 6.1, "oxygen_bond_angstrom": 2.463, "share_of_its_oxygens_on_Si": 0.57, "share_of_its_oxygens_on_Hf": 0.57}, "Sr": {"effective_coordination_number": 4.73, "oxygen_bond_angstrom": 2.558, "share_of_its_oxygens_on_Si": 0.67, "share_of_its_oxygens_on_Hf": 0.44}}, "Si_O_Si_bridges": 38, "oxygens_on_one_Si": 20, "O_O_bonds": 0}, "structure_from_the_learned_potentials": {"cell_angstrom": [10.5, 10.5, 30.0], "elements": "Si O O O O Si Si O O O Si O Si O O Si Si O Si Si O O O O O O O Si O O Si O O O O O O O Si O Si Si O O Si O Si O O O O Si O O O O Si O O O Si O O Si O O Si O O Si Si Si O O O O Hf O O Hf Hf O O O O O Hf O O O O O Hf O O O Hf O O O O O O Hf O O Hf Hf Hf O O O O O Hf O O Hf Hf Hf O O Hf O O Hf O O O O Hf Hf O O Hf O Hf O Hf Hf O Hf Hf O Pr Pr O Sr Pr O O O O Pr O O O O O Pr O Pr Sr", "tags": "1111101001001000110101010100110100111100100110101001001000011110010110111121112112111211121211222122111121221212211111122222212121221122221222221111111111111111111", "positions_angstrom": [[8.291, 2.198, 14.63], [6.832, 7.428, 14.52], [6.93, 1.616, 11.058], [7.942, 1.054, 13.51], [9.474, 1.633, 15.578], [1.683, 9.349, 6.189], [7.986, 5.597, 10.262], [3.358, 4.165, 8.785], [4.925, 0.256, 5.947], [9.286, 6.127, 11.12], [9.61, 0.079, 6.374], [5.833, 0.377, 8.414], [2.995, 2.353, 11.687], [0.012, 7.313, 9.066], [5.95, 8.423, 5.618], [5.747, 9.278, 8.684], [8.12, 2.393, 10.284], [3.484, 3.8, 12.192], [7.364, 8.308, 6.462], [5.648, 3.153, 14.692], [2.105, 6.207, 8.033], [0.275, 5.203, 16.467], [8.967, 1.576, 6.196], [5.694, 2.316, 13.279], [4.511, 8.769, 7.738], [5.481, 8.596, 10.128], [7.072, 8.589, 8.045], [4.584, 9.181, 6.144], [1.841, 6.804, 14.767], [1.327, 2.469, 11.506], [1.116, 0.447, 8.494], [3.058, 1.182, 12.799], [8.209, 4.13, 6.886], [3.106, 8.949, 5.466], [7.199, 10.366, 20.833], [4.769, 7.395, 12.381], [6.931, 2.529, 15.526], [5.981, 4.732, 14.363], [8.014, 2.541, 7.118], [8.266, 6.064, 8.786], [5.194, 10.077, 16.924], [0.682, 6.831, 7.661], [0.907, 7.991, 6.583], [9.485, 1.802, 10.842], [0.603, 5.729, 14.879], [1.533, 2.036, 8.479], [6.584, 1.144, 12.588], [8.243, 2.182, 8.69], [1.392, 5.468, 10.36], [2.145, 10.183, 7.501], [6.48, 2.259, 6.71], [0.384, 1.146, 11.276], [10.131, 0.107, 7.931], [10.202, 5.732, 7.005], [4.198, 3.251, 15.391], [7.892, 6.78, 6.292], [8.597, 5.654, 7.236], [3.987, 2.076, 7.52], [8.492, 9.428, 6.054], [7.896, 4.006, 10.565], [0.311, 6.731, 10.601], [3.949, 6.346, 10.047], [6.613, 6.264, 10.876], [5.31, 1.259, 7.151], [0.48, 10.253, 5.495], [3.539, 1.982, 10.17], [3.064, 2.584, 8.718], [1.03, 0.147, 10.111], [5.922, 10.183, 12.61], [2.675, 5.5, 9.352], [5.154, 7.14, 10.827], [0.421, 6.422, 17.588], [0.926, 7.806, 20.359], [2.16, 3.848, 19.67], [2.048, 9.273, 22.72], [8.83, 0.612, 18.41], [2.119, 0.522, 17.115], [6.065, 10.071, 15.564], [9.046, 9.273, 22.718], [7.693, 9.306, 18.6], [2.114, 5.996, 20.335], [3.798, 8.946, 24.533], [3.534, 7.733, 20.223], [3.882, 5.283, 20.979], [7.702, 4.225, 17.899], [2.044, 1.3, 22.518], [2.863, 7.766, 16.366], [0.279, 5.383, 20.956], [2.097, 0.95, 19.168], [5.547, 4.021, 22.719], [8.019, 8.352, 16.978], [9.048, 4.025, 22.722], [5.317, 6.708, 20.388], [4.991, 2.691, 19.285], [3.797, 1.254, 24.473], [0.296, 6.506, 24.483], [3.799, 10.386, 23.002], [7.384, 2.27, 20.273], [7.297, 6.505, 24.478], [2.048, 4.024, 22.717], [0.633, 7.78, 16.779], [5.949, 0.0, 18.364], [6.558, 7.749, 19.232], [5.598, 1.037, 20.243], [0.3, 3.695, 24.532], [9.076, 8.898, 19.958], [5.547, 7.8, 24.109], [0.296, 10.388, 23.003], [6.639, 3.963, 19.486], [7.296, 3.695, 24.534], [9.683, 6.291, 18.612], [0.296, 8.948, 24.532], [9.045, 1.301, 22.522], [3.878, 10.492, 20.847], [1.53, 2.206, 20.531], [5.259, 5.426, 18.763], [1.372, 10.322, 15.438], [9.051, 0.816, 20.375], [9.577, 7.049, 20.458], [9.046, 7.801, 24.109], [9.048, 6.552, 22.524], [3.798, 6.504, 24.481], [5.546, 2.549, 24.108], [5.545, 1.3, 22.522], [0.297, 1.254, 24.475], [2.25, 9.384, 20.028], [7.295, 8.946, 24.533], [4.745, 8.506, 17.116], [5.545, 6.548, 22.525], [0.464, 0.1, 20.913], [9.047, 2.549, 24.108], [2.046, 7.802, 24.112], [1.913, 6.136, 18.267], [7.124, 5.414, 20.826], [0.298, 5.14, 23.009], [5.548, 9.271, 22.716], [3.798, 5.138, 23.007], [7.298, 1.253, 24.479], [5.554, 8.833, 14.024], [7.298, 5.136, 23.007], [2.046, 6.552, 22.528], [2.047, 2.549, 24.104], [7.298, 10.387, 23.005], [3.797, 3.695, 24.532], [6.366, 6.618, 16.921], [1.185, 2.05, 14.243], [4.018, 0.679, 16.794], [2.2, 9.296, 12.778], [3.599, 5.378, 13.749], [1.263, 4.437, 14.17], [3.922, 6.068, 16.313], [1.506, 2.423, 16.823], [2.362, 9.166, 18.059], [9.609, 2.927, 17.595], [0.87, 7.719, 11.669], [8.798, 3.568, 13.949], [9.758, 6.481, 14.408], [10.183, 2.492, 19.951], [0.296, 0.387, 12.688], [3.406, 3.971, 17.606], [3.702, 8.573, 14.681], [7.928, 5.616, 13.393], [9.634, 9.058, 15.289]]}, "structure_after_r2SCAN": {"cell_angstrom": [10.5, 10.5, 30.0], "elements": "Si O O O O Si Si O O O Si O Si O O Si Si O Si Si O O O O O O O Si O O Si O O O O O O O Si O Si Si O O Si O Si O O O O Si O O O O Si O O O Si O O Si O O Si O O Si Si Si O O O O Hf O O Hf Hf O O O O O Hf O O O O O Hf O O O Hf O O O O O O Hf O O Hf Hf Hf O O O O O Hf O O Hf Hf Hf O O Hf O O Hf O O O O Hf Hf O O Hf O Hf O Hf Hf O Hf Hf O Pr Pr O Sr Pr O O O O Pr O O O O O Pr O Pr Sr", "tags": "1111101001001000110101010100110100111100100110101001001000011110010110111121112112111211121211222122111121221212211111122222212121221122221222221111111111111111111", "positions_angstrom": [[8.54, 2.112, 14.511], [7.044, 7.241, 14.401], [7.048, 1.554, 11.014], [8.16, 0.976, 13.398], [9.719, 1.548, 15.468], [1.683, 9.349, 6.189], [8.002, 5.585, 10.253], [3.358, 4.165, 8.785], [4.925, 0.256, 5.947], [9.302, 6.149, 11.108], [9.61, 0.079, 6.374], [5.833, 0.377, 8.414], [3.124, 2.293, 11.633], [0.012, 7.313, 9.066], [5.95, 8.423, 5.618], [5.747, 9.278, 8.684], [8.214, 2.381, 10.279], [3.679, 3.718, 12.082], [7.364, 8.308, 6.462], [5.883, 3.035, 14.517], [2.105, 6.207, 8.033], [0.626, 5.192, 16.354], [8.967, 1.576, 6.196], [5.784, 2.025, 13.245], [4.511, 8.769, 7.738], [5.484, 8.57, 10.114], [7.072, 8.589, 8.045], [4.584, 9.181, 6.144], [2.208, 6.75, 14.658], [1.443, 2.422, 11.509], [1.116, 0.447, 8.494], [3.19, 1.107, 12.724], [8.209, 4.13, 6.886], [3.106, 8.949, 5.466], [7.707, 10.418, 20.647], [4.801, 7.34, 12.356], [7.179, 2.481, 15.376], [6.244, 4.547, 14.003], [8.014, 2.541, 7.118], [8.266, 6.064, 8.786], [5.604, 10.032, 16.758], [0.682, 6.831, 7.661], [0.907, 7.991, 6.583], [9.605, 1.816, 10.802], [0.942, 5.7, 14.758], [1.533, 2.036, 8.479], [6.777, 0.981, 12.518], [8.243, 2.182, 8.69], [1.398, 5.491, 10.369], [2.145, 10.183, 7.501], [6.48, 2.259, 6.71], [0.471, 1.112, 11.273], [10.131, 0.107, 7.931], [10.202, 5.732, 7.005], [4.471, 3.242, 15.27], [7.892, 6.78, 6.292], [8.597, 5.654, 7.236], [3.987, 2.076, 7.52], [8.492, 9.428, 6.054], [7.99, 3.995, 10.595], [0.331, 6.765, 10.602], [3.958, 6.344, 10.022], [6.618, 6.223, 10.844], [5.31, 1.259, 7.151], [0.48, 10.253, 5.495], [3.593, 1.91, 10.106], [3.064, 2.584, 8.718], [1.078, 0.112, 10.095], [6.218, 9.978, 12.472], [2.675, 5.5, 9.352], [5.178, 7.107, 10.796], [0.811, 6.437, 17.431], [1.428, 7.856, 20.182], [2.648, 3.898, 19.499], [2.573, 9.313, 22.52], [9.316, 0.623, 18.201], [2.535, 0.532, 16.926], [6.46, 9.965, 15.392], [9.572, 9.313, 22.518], [8.183, 9.321, 18.374], [2.618, 6.038, 20.142], [4.323, 8.986, 24.333], [4.034, 7.762, 20.014], [4.386, 5.316, 20.795], [8.125, 4.321, 17.639], [2.569, 1.34, 22.318], [3.246, 7.703, 16.28], [0.79, 5.438, 20.769], [2.645, 0.988, 18.987], [6.072, 4.061, 22.519], [8.467, 8.361, 16.762], [9.573, 4.065, 22.522], [5.814, 6.734, 20.197], [5.477, 2.714, 19.058], [4.322, 1.294, 24.273], [0.821, 6.546, 24.283], [4.324, 10.426, 22.802], [7.903, 2.301, 19.978], [7.823, 6.545, 24.278], [2.574, 4.064, 22.517], [1.015, 7.794, 16.62], [6.417, -0.007, 18.161], [7.076, 7.767, 19.061], [6.106, 1.062, 20.007], [0.825, 3.735, 24.332], [9.58, 8.964, 19.748], [6.072, 7.84, 23.909], [0.821, 10.428, 22.803], [7.117, 4.0, 19.248], [7.821, 3.735, 24.334], [10.106, 6.331, 18.486], [0.822, 8.988, 24.332], [9.57, 1.341, 22.322], [4.409, 10.52, 20.656], [2.041, 2.242, 20.326], [5.703, 5.45, 18.59], [1.679, 10.371, 15.298], [9.569, 0.811, 20.156], [10.082, 7.126, 20.291], [9.572, 7.841, 23.909], [9.574, 6.592, 22.324], [4.324, 6.544, 24.281], [6.072, 2.589, 23.908], [6.07, 1.34, 22.322], [0.822, 1.294, 24.275], [2.755, 9.422, 19.843], [7.82, 8.986, 24.333], [5.149, 8.472, 17.02], [6.07, 6.588, 22.325], [0.99, 0.126, 20.719], [9.572, 2.589, 23.908], [2.571, 7.842, 23.912], [2.336, 6.165, 18.066], [7.607, 5.416, 20.627], [0.823, 5.18, 22.809], [6.073, 9.311, 22.516], [4.323, 5.178, 22.807], [7.823, 1.293, 24.279], [5.821, 8.705, 13.93], [7.823, 5.176, 22.807], [2.571, 6.592, 22.328], [2.572, 2.589, 23.904], [7.824, 10.427, 22.805], [4.322, 3.735, 24.332], [6.814, 6.627, 16.79], [1.362, 2.031, 14.144], [4.439, 0.639, 16.604], [2.424, 9.25, 12.726], [3.91, 5.281, 13.675], [1.578, 4.397, 14.064], [4.368, 6.027, 16.157], [1.847, 2.421, 16.685], [2.752, 9.186, 17.882], [10.028, 2.891, 17.417], [0.875, 7.767, 11.664], [9.136, 3.442, 13.82], [10.084, 6.431, 14.299], [10.701, 2.483, 19.709], [0.404, 0.329, 12.67], [3.879, 3.998, 17.455], [3.985, 8.636, 14.649], [8.27, 5.491, 13.296], [10.013, 9.078, 15.03]]}, "notes_on_the_results": {"known_limit": "Where our DFT code holds a lanthanide's 4f shell in the core, it uses pslibrary's PAW files with an added f projector. That projector was set by agreement with VASP, so a repeat in VASP isn't wholly independent. "}, "run_times": ["melt and quench of 2 cells with the learned potential PET-MAD, 64 runs (163 atoms): 2,326 to 5,967 s each on 4 vCPUs (AMD EPYC, Intel Xeon).", "r²SCAN relaxation in our DFT code, 128 runs (163 atoms): 181 to 1,067 s each on 16 vCPUs (AMD EPYC, Intel Xeon).", "HSE06 single point in our DFT code, 4 runs (163 atoms): 485 to 1,467 s each on 16 vCPUs (AMD EPYC, Intel Xeon)."]}